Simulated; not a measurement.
{"formula": "RbCdCl3", "space_group": "Pnma", "property": "point defect", "of": {"defect": "interstitial Cl"}, "method": {"name": "DD-RSH-CAM supercell at one k-point, with the atoms held where r²SCAN+rVV10 left them after a search in PBEsol, and corrected for its size", "program": "VASP 6.6.1, with our DFT code for the band gap and the permittivities, and pydefect 0.10.1 for the correction"}, "notes": ["Charges from +1 to −1 were calculated, in a supercell of 60 atoms whose images lie 9.7 Å apart. There, at one mean-value k-point, away from Γ, VASP relaxed nine defect structures with PBEsol, and then, with r²SCAN+rVV10, the best at each charge that the defect held. A relaxation stops, often at its first step in the second functional, once it is predicted to gain under 4 meV more in the first or 8 meV in the second, and that gain is counted. One that runs out of steps may have up to 50 meV left. The size correction (after Kumagai and Oba) uses a static permittivity of 5.5 to 7.6 by axis.", "Each charge's spin was chosen at a k-point that splits degenerate levels, and in PBEsol unless another came close there, so a higher one may be the true one. Only its likeliest places were calculated, so a lower one may have been missed. Only the nearest neighbours are listed, so longer bonds may be left out.", "The remaining notes are on the crystal's structure and ground state.", "The gap of a halide in r²SCAN+rVV10 is typically 25 to 35% too narrow, by our tests."], "caution": "Some of these results are doubtful; see the notes after them.", "structure": {"cell": {"a": 8.882, "b": 4.017, "c": 14.893}, "sites": [["Rb", "4c", 0.0745, 0.25, 0.1736], ["Cd", "4c", 0.334, 0.25, 0.9434], ["Cl", "4c", 0.2125, 0.25, 0.7909], ["Cl", "4c", 0.331, 0.25, 0.5043], ["Cl", "4c", 0.4737, 0.25, 0.1012]], "relaxed_in": "r²SCAN+rVV10", "starting_structure": "a measured one from the Crystallography Open Database"}, "values": {"host_band_gap_eV": 7.05, "stable_charges": [1, 0, -1], "transition_levels": [{"charges": "+1/0", "above_valence_band_eV": 3.11, "below_conduction_band_eV": 3.95}, {"charges": "0/-1", "above_valence_band_eV": 3.13, "below_conduction_band_eV": 3.92}]}, "ground_state": {"method": "r²SCAN+rVV10", "program": "our DFT code", "energy_above_hull_meV_per_atom": 0, "magnetic_order": "none"}, "notes_on_the_results": {"notes": ["VASP then ran DD-RSH-CAM on three of the defect's structures and on the perfect cell, with the atoms held. Those are the states that were stable in r²SCAN or might become so, and the hybrid hasn't tested any other charge. The valence-band top is the perfect cell's highest level, moved by r²SCAN's step from its k-point to the true top, and the gap of 7.1 eV is DD-RSH-CAM's by our DFT code. DD-RSH-CAM's share of exact exchange falls from 100% at short range to 34% at long range, which is the inverse of the crystal's electronic permittivity, and is half way between at 0.4 Å.", "As the Fermi level rises through the gap, the defect's charge goes from +1 to 0, then −1. (+1/0) lies 3.11 eV above the valence-band top and 3.95 eV below the conduction-band bottom. (0/−1) lies 3.13 eV above the valence-band top and 3.92 eV below the conduction-band bottom.", "Counting from the valence-band top, the study from r²SCAN+rVV10's energies, in HSE06's gap of 5.1 eV, has (+1/0) at 1.86 eV; (0/−1) at 2.17 eV. That puts (+1/0) 3.26 eV and (0/−1) 2.95 eV below HSE06's conduction-band bottom.", "At a charge of −1, it has 1 Cd at 2.41 Å and 2 Rb at 3.16 Å, and 3 Cl atoms have moved 0.6 to 0.8 Å away from it. At a charge of 0, with one unpaired electron and 54% of the atoms' spin on one Cl, it has 1 Cd at 2.51 Å, 2 Cl at 2.69 Å and 2 Rb at 3.54 Å. At a charge of +1, it has 2 Cl at 2.18 to 2.35 Å.", "At a charge of +1, DD-RSH-CAM leaves a force of 1.3 eV/Å, net of any in the perfect cell, on an atom, so that state might gain up to some tenths of an eV by relaxing.", "The charge 0 is stable by only 0.01 eV, which is within this method's error, so it may not be stable at all.", "The remaining notes are on the crystal's structure and ground state.", "Learned potentials relaxed some other structures of this formula and put them higher, and DFT didn't calculate them, so one may still be lower."], "on_the_method": {"known_error": "This sort of defect wasn't checked systematically, but donors' levels deeper than 0.1 eV were 0.4 eV from measured ones on average, and anion vacancies' 0.2 eV."}}, "run_times": {"this_property": ["Our DFT code, r²SCAN DFPT permittivity and Born charges with their ground state (20 atoms, 20 k-points, further k-points of its own for the field's response): 18 s on 16 vCPUs (AMD EPYC).", "Our DFT code, RPA@r²SCAN dielectric matrix at one q-point with its ground state (20 atoms, 2 k-points, 2,217 empty bands, 100 eV screening cutoff): 77 s on 16 vCPUs (AMD EPYC).", "Our DFT code, DD-RSH-CAM single point (20 atoms, 18 k-points): 2.0 min on 16 vCPUs (AMD EPYC).", "Our DFT code, DD-RSH-CAM's screened stand-in single point with band energies (20 atoms, 18 k-points, bands at 2 k-points): 3.2 min on 16 vCPUs (AMD EPYC).", "Our DFT code, r²SCAN single point, 2 runs (20 atoms): 18 s (20 k-points) and 30 s (84 k-points) on 4 vCPUs (AMD EPYC).", "Our DFT code, r²SCAN single point with band energies, 2 runs (20 atoms, 20 k-points): 10 s (bands at 22 k-points) and 18 s (bands at 61 k-points) on 16 vCPUs (AMD EPYC).", "Our DFT code, HSE06 single point with band energies (20 atoms, 18 k-points, bands at 2 k-points): 2.5 min on 16 vCPUs (AMD EPYC).", "Our DFT code, r²SCAN single point with band energies (20 atoms, 32 k-points, bands at 4 k-points): 23 s on 4 vCPUs (AMD EPYC).", "Our DFT code, r²SCAN DFPT Γ-point phonons, permittivity and Born charges with their ground state (20 atoms, 20 k-points, further k-points of its own for the field's response): 61 s on 16 vCPUs (AMD EPYC).", "pydefect, finite-size charge corrections, 11 runs: 2 to 3 s each on 4 vCPUs, summing to 29 s.", "Its runs, timed or not, include those on the perfect crystal, and the semilocal search for the defect's structures."]}}